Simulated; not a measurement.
{"formula": "InAsS3", "space_group": "Cmc2_1", "property": "point defect", "of": {"defect": "In on As's site"}, "method": {"name": "HSE06 supercell at one k-point, with the atoms held where r²SCAN+rVV10 left them after a search in PBEsol, and corrected for its size", "program": "VASP 6.6.1, with our DFT code for the band gap and the permittivities, and pydefect 0.10.1 for the correction"}, "notes": ["Charges from 0 to −2 were calculated, in a supercell of 50 atoms whose images lie 9.7 Å apart. There, at one mean-value k-point, away from Γ, VASP relaxed nine defect structures with PBEsol, and then, with r²SCAN+rVV10, the best at each charge that the defect held. A relaxation stops, often at its first step in the second functional, once it is predicted to gain under 4 meV more in the first or 8 meV in the second, and that gain is counted. One that runs out of steps may have up to 50 meV left. The size correction (after Kumagai and Oba) uses a static permittivity of 8 to 96 by axis.", "Only the nearest neighbours are listed, so longer bonds may be left out.", "The remaining notes are on the crystal's structure and ground state.", "The gap in r²SCAN+rVV10 is typically 20 to 30% too narrow, by our tests."], "values": {"host_band_gap_eV": 1.5, "stable_charges": [0, -2], "further_charges_may_be_stable": true, "transition_levels": [{"charges": "0/-2", "above_valence_band_eV": 1.09, "below_conduction_band_eV": 0.41}]}, "structure": {"cell": {"a": 3.692, "b": 18.704, "c": 6.313}, "sites": [["In", "4a", 0, 0.164, 0], ["As", "4a", 0, 0.3546, 0.001], ["S", "4a", 0, 0.0803, 0.3419], ["S", "4a", 0, 0.2505, 0.6501], ["S", "4a", 0, 0.4137, 0.3225]], "relaxed_in": "r²SCAN+rVV10", "starting_structure": "a calculated one from the Alexandria database"}, "ground_state": {"method": "r²SCAN+rVV10", "program": "our DFT code", "energy_above_hull_meV_per_atom": 40, "magnetic_order": "none"}, "notes_on_the_results": {"notes": ["VASP then ran HSE06 on three of the defect's structures and on the perfect cell, with the atoms held. Those are the states that were stable in r²SCAN or might become so, and the hybrid hasn't tested any other charge. The valence-band top is the perfect cell's highest level, moved by r²SCAN's step from its k-point to the true top, and the gap of 1.5 eV is HSE06's by our DFT code.", "As the Fermi level rises through the gap, the defect's charge goes from 0 to −2. (0/−2) lies 1.09 eV above the valence-band top and 0.41 eV below the conduction-band bottom. It takes more than one electron at once (negative U), and there the charge −1 lies 0.53 eV higher. No positive state was found to be stable in the gap.", "Counting from the valence-band top, the study from r²SCAN+rVV10's energies, in the same gap, has (0/−2) at 1.06 eV.", "At a charge of −2, it has 4 S at 2.45 to 2.57 Å, where As had 3 S at 2.31 to 2.43 Å, and one As atom has moved 0.7 Å off its site. At a charge of 0, it has 6 S at 2.48 to 2.89 Å, where As had 5 S at 2.31 to 2.86 Å.", "No run was made at a positive charge, since the search stops where PBEsol shows no level of the defect's own for more holes, so such a state isn't ruled out."], "on_the_method": {"known_error": "This sort of defect wasn't checked systematically, but donors' levels deeper than 0.1 eV were 0.3 eV from measured ones on average, and anion vacancies' 0.5 eV."}}, "run_times": {"this_property": ["Our DFT code, r²SCAN single point, 2 runs (10 atoms): 10 s (40 k-points) and 15 s (200 k-points) on 4 vCPUs (AMD EPYC).", "Our DFT code, r²SCAN single point with band energies, 3 runs (10 atoms, 40 k-points): from 10 s (bands at 8 k-points) to 21 s (bands at 63 k-points) on 4 vCPUs (AMD EPYC), summing to 45 s.", "Our DFT code, HSE06 single point with band energies (10 atoms, 100 k-points, bands at 2 k-points): 2.2 min on 16 vCPUs (Intel Xeon).", "Our DFT code, r²SCAN single point with band energies (10 atoms, 135 k-points, bands at 4 k-points): 17 s on 4 vCPUs (Intel Xeon).", "Our DFT code, r²SCAN DFPT Γ-point phonons, permittivity and Born charges with their ground state (10 atoms, 60 k-points, 240-point k-mesh for the density and further k-points of its own for the field's response): 67 s on 16 vCPUs (Intel Xeon).", "pydefect, finite-size charge corrections, 10 runs: 2 to 4 s each on 4 vCPUs, summing to 29 s.", "Its runs, timed or not, include those on the perfect crystal, and the semilocal search for the defect's structures."]}}